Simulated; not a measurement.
{"formula": "CsCuScCl5", "space_group": "C2/c", "property": "refractive index and optical absorption", "method": {"name": "r²SCAN+rVV10 by independent particles, moved to HSE06's gap, without excitons, local fields, phonons or spin–orbit coupling", "program": "dft", "known_error": "In our tests on 54 crystals with direct gaps over 1.2 eV, it missed the refractive index measured below the gap by 3% on average, while Abbe numbers were about a quarter too high, and absorption near the edge was often only half the measured."}, "notes": ["The onsets share the error of HSE06's gap. In our tests on 80 compounds of Cu or Ag, HSE06 missed the measured gap by 0.35 eV on average, and was usually too narrow.", "The remaining notes are on the crystal's structure and ground state.", "r²SCAN binds monovalent Cu in halides too weakly against divalent Cu and the metal, by 0.3 to 0.5 eV for each Cu atom in our tests against measurement. So it makes the real CuCl, CuBr and CuI unstable, and halides with less Cu too stable.", "r²SCAN+rVV10 puts Cu's and Ag's filled d levels too high, so such a compound's gap is typically 1 to 2 eV too narrow, and can close."], "values": {"refractive_index_at_long_wavelengths": 1.84, "electronic_permittivity": 3.38, "refractive_index_at_589_nm": 1.91, "refractive_index_at_589_nm_by_polarisation": {"at 27° from c": 1.84, "at 48° from a": 1.93, "along b": 1.96}, "birefringence_at_long_wavelengths": 0.088, "birefringence_at_589_nm": 0.121, "abbe_number": 13, "onset_of_direct_absorption_at_1_per_μm_eV": 3.23, "onset_above_band_gap_eV": 0.08, "onset_of_direct_absorption_at_10_per_μm_eV": 3.43, "direct_absorption_at_589_nm_per_μm": 0, "efficiency_of_an_ideal_solar_cell_0.5_μm_thick_by_direct_absorption_percent": 2.7}, "structure": {"cell": {"a": 8.573, "b": 11.494, "c": 9.466, "beta": 110.27}, "sites": [["Cs", "4e", 0, 0.3504, 0.25], ["Cu", "4e", 0, 0.6886, 0.25], ["Sc", "4a", 0, 0, 0], ["Cl", "4e", 0, 0.062, 0.25], ["Cl", "8f", 0.0968, 0.1982, 0.5966], ["Cl", "8f", 0.2088, 0.4194, 0.9322]], "relaxed_in": "r²SCAN+rVV10", "starting_structure": "a calculated one from the Alexandria database"}, "ground_state": {"method": "r²SCAN+rVV10", "program": "dft", "energy_above_hull_meV_per_atom": 69, "magnetic_order": "none"}, "notes_on_the_results": {"notes": ["Every transition is moved up by 1.46 eV, which makes the least direct gap 3.14 eV, as in HSE06. That is also its band gap.", "The transition across r²SCAN+rVV10's least direct gap, at Γ, is weak: its Kane energy 2|p|²/m is 0.02 eV, as a mean over polarisations. No transition at that point up to 3.0 eV higher has a mean Kane energy of 1 eV.", "Some polarisation reaches 1 per μm at 3.21 eV, and at 3.32 eV all of them do, a spread of 0.12 eV. The first polarisation lies along b and the last at 13° from c, 90° apart.", "Up to 10 eV, the mean ε₂, smoothed by 0.1 eV, has peaks of 3.2 at 3.8 eV, 1.3 at 5.2 eV, 2.7 at 6.5 eV and 2.9 at 9.5 eV.", "Sunlight (AM1.5G) offers 1.2 mA/cm² above the band gap of 3.14 eV, of which a film 500 nm thick on a mirror, with no reflection at its front, absorbs 1.0. With only the radiative loss of a perfect absorber with that gap, a film's efficiency would be 2.7%."]}, "run_times": {"this_property": ["HSE06 single point with band energies (16 atoms, 24 k-points, bands at 2 k-points): 49 s on 16 vCPUs (Intel Xeon).", "r²SCAN+rVV10 single point with independent-particle optics (16 atoms, 45 k-points, 163 bands, k·p interpolation between the k-points): 2.4 min on 4 vCPUs (Intel Xeon).", "r²SCAN+rVV10 single point with independent-particle optics (16 atoms, 45 k-points, 1 k-point for the optics, 40 empty bands): 78 s on 4 vCPUs (Intel Xeon).", "Together these used 28 vCPU-minutes."]}}